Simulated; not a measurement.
{"step": "Ir(EtCp)* + O* → Ir(cyclo[C(CHCH3)CHCHCHCH])* + OH*", "abbreviations": {"EtCp": "ethylcyclopentadienyl, C7H9"}, "face": "Ir(211)", "about": "Part of a network of reactions for the thermal atomic layer deposition of Ir on itself. The slab was cut from the crystal at rev-vdW-DF2's lattice (a = 3.859 Å), and is 8.5 Å thick, with its lowest 50% of atoms held. It has (111) terraces three atoms wide, between (100) steps. In rev-vdW-DF2's tests of this slab with Cl, CO and an adatom, a finer k-mesh than the energies' moved an energy of adsorption by up to 0.008 eV (0.4%), a wider cell (where the site was the same) by 0.009 eV (0.5%), and more held layers by 0.02 eV (1.2%), where the percentages are of those energies' mean size.", "method": "Plane-wave PAW DFT in our DFT code. rev-vdW-DF2 made the structures and vibrations, from starts that learned potentials proposed, and r²SCAN+rVV10, optB88-vdW and RPBE are single points on those structures. optB88-vdW is close kin to rev-vdW-DF2, so their agreement shows little, and RPBE has no dispersion, so it binds large fragments too weakly. A star marks what is adsorbed. Each fragment is alone in its cell on a clean face, where a film that grows is crowded and rough. Energies are electronic, with no zero-point energy unless they say so. The slab is Ir72, with its lowest 36 atoms held, in a cell of 1.09 nm² by 27.5 Å, with a dipole correction. Its k-mesh is 2×2 shifted for structures and 3×3 shifted for energies, which are extrapolated from a Gaussian smearing of 0.2 eV. Each energy had a search for lower electronic states. rev-vdW-DF2's also tested for a magnet, and the other methods have spin only where it found one. Wavenumbers are with the slab held still, so by the reduced mass the stretch of a bond to one of its atoms is too low, by up to about half where that atom is much the lighter. Reactants and products are each at their lowest found, and apart, from runs that aren't among those timed here. Atoms count as bonded within 1.22 times the sum of their covalent radii plus 0.1 Å, and hollows of different stacking aren't told apart.", "search": "The learned potential PET-MAD began 18 scans and 40 guesses with the bonds half made, and refined the lowest, which it also tried at 24 other places. Another learned potential climbed from 32 copies of the lowest tops. DFT tried 2 of the lowest paths, and a lower one may exist. Moves between sites and conformers are taken to be faster than the step. One calculator jumped between all these structures, which is the likely cause of any warning on its trajectory's energy.", "known_errors": ["Against 15 barriers of small molecules on Ru, Rh, Ir and NiAl, derived from measurements (three are those of functionals that match molecular beams, one of them RPBE), the mean absolute error was 0.41 eV (46% of the mean size) in rev-vdW-DF2, 0.50 (55%) in r²SCAN+rVV10, 0.35 (39%) in optB88-vdW and 0.16 (18%) in RPBE. On average rev-vdW-DF2 put the 7 from the gas 0.56 eV (77%) too low, the 5 splittings on the surface 0.29 eV (31%) too low and the 3 recombinations 0.28 eV (22%) too high. In rev-vdW-DF2, 29 differences between them of over 0.2 eV (0.87 on average) were 58% off, and 86% had the right sign. So rev-vdW-DF2 missed our pass mark (0.2 eV and 25%, with differences under 50% off and 85% right in sign). RPBE met it. Trends between faces are barely tested. No measured case had a halogen, a precursor or a large ligand, or was on Mo or a silicide.", "In all 26 whole reactions that were checked against tabulated enthalpies (of metal halides, carbonyls and RuO₄), all four methods put the way from the gaseous precursor to the film too far uphill, by a mean 1.6 to 1.9 eV a molecule (47% to 57% of the mean size). Their spread doesn't show this error, and how it's shared among the steps is unknown.", "A random 162 steps were searched again on PET-MAD alone, about three times as hard and from another seed. In rev-vdW-DF2 its top was over 0.1 eV lower (about 14% of a typical barrier) in 24, and that much higher in 11. Only 10 of the lower ones were converged saddles that lead to the products, and those were at most 0.5 eV lower.", "As a test of the program alone, VASP made r²SCAN+rVV10 single points on the same structures for 1099 steps of smaller fragments without spin. Its barriers differed from our DFT code's by a mean 0.004 eV (0.6% of their mean size), and by at most 0.03."], "outcome": "The top is a saddle that was converged on DFT's forces, with a negative curvature along its mode. DFT relaxations from its two sides gave the structures before and after it. Those could stop at 0.05 eV/Å, so either may be a shelf and no true minimum.", "top_above_the_reactants_eV": {"rev-vdW-DF2": 1.23, "r²SCAN+rVV10": 1.32, "optB88-vdW": 1.19, "RPBE": 1.07, "range": "0.25 eV, 21% of their mean size (0.13 eV without RPBE)"}, "reaction_energy_eV": {"rev-vdW-DF2": -0.61, "r²SCAN+rVV10": -0.72, "optB88-vdW": -0.51, "RPBE": -0.44, "range": "0.28 eV, 49% of their mean size (0.21 eV without RPBE)", "signs": "agree"}, "rates": {"about": "By transition-state theory, at kT/h over the highest in free energy of the top and the two sides, with no tunnelling, diffusion or count of equivalent paths. Where two fragments meet, a constant is per site, and is to be multiplied by both coverages. The adsorbate's atoms vibrate harmonically on a rigid slab, with imaginary modes and those under 50 cm⁻¹ raised to that, which understates the entropy of what is loosely bound.", "°C": [200, 300, 400], "forward": {"rev-vdW-DF2_zero_point_change_to_the_top_eV": -0.12, "rev-vdW-DF2_prefactor_over_the_top_at_300_°C_per_s": "2.7e+13", "log10_rate_constant_per_s": {"rev-vdW-DF2": [1.5, 3.7, 5.2], "r²SCAN+rVV10": [0.5, 2.8, 4.5], "optB88-vdW": [1.9, 4.0, 5.4], "RPBE": [3.3, 5.1, 6.4], "range": [2.8, 2.3, 1.9], "range_without_RPBE": [1.4, 1.2, 0.9]}}, "backward": {"rev-vdW-DF2_zero_point_change_to_the_top_eV": -0.1, "rev-vdW-DF2_prefactor_over_the_top_at_300_°C_per_s": "6.9e+13", "log10_rate_constant_per_s": {"rev-vdW-DF2": [-4.7, -1.4, 0.9], "r²SCAN+rVV10": [-6.8, -3.2, -0.6], "optB88-vdW": [-3.3, -0.2, 1.9], "RPBE": [-1.1, 1.5, 3.4], "range": [5.7, 4.7, 4.0], "range_without_RPBE": [3.5, 3.0, 2.5]}}}, "in_rev-vdW-DF2": {"apart": {"Ir(EtCp)*": "Ir to 5 Ir; C to 1 Ir (×4)", "O*": "O to 2 Ir", "Ir(cyclo[C(CHCH3)CHCHCHCH])*": "Ir to 5 Ir; C to 1 Ir (×5)", "OH*": "O to 2 Ir"}, "along_the_path": {"before": {"eV_against_the_top_on_the_structures_mesh": -0.88, "parting_C6–H7_Å": 1.1, "forming_H7–O18_Å": 2.22, "bonded": "Ir to 5 Ir; O to 2 Ir"}, "top": {"eV_against_the_top_on_the_structures_mesh": 0.0, "parting_C6–H7_Å": 1.5, "forming_H7–O18_Å": 1.12, "bonded": "Ir to 5 Ir; O to 2 Ir"}, "after": {"eV_against_the_top_on_the_structures_mesh": -0.13, "parting_C6–H7_Å": 2.33, "forming_H7–O18_Å": 0.98, "bonded": "Ir to 5 Ir; O to 2 Ir"}}, "at_the_top": {"bonds_to_the_slab_Å": {"Ir1–Ir(s)": [2.62, 2.65, 2.74, 2.75, 2.78], "O18–Ir(s)": [2.02, 2.07]}, "own_bonds_Å": {"C2–C6": 1.5, "Ir1–C9": 2.42, "C6–C9": 1.41, "Ir1–C10": 2.24, "C9–C10": 1.46, "Ir1–C12": 2.22, "C10–C12": 1.44, "Ir1–C14": 2.21, "C12–C14": 1.43, "Ir1–C16": 2.24, "C9–C16": 1.45, "C14–C16": 1.44}, "bader_charge_e": -0.29, "bader_charges_e": {"Ir1": 0.21, "C2": 0.03, "C6": -0.1, "C9": -0.03, "C10": -0.1, "C12": -0.07, "C14": -0.08, "C16": -0.1, "O18": -0.92}, "work_function_eV": {"clean": 5.53, "with_it": 4.44}, "d_band_centre_of_the_bonded_atoms_when_clean_eV": -2.07, "largest_move_of_a_slab_atom_Å": 0.09, "wavenumbers_cm-1": "781i 47 66 87 98 111 116 134 139 202 243 304 327 336 344 415 456 551 557 603 663 796 817 837 864 889 893 934 993 1004 1038 1046 1064 1101 1131 1177 1217 1262 1299 1329 1360 1373 1383 1430 1431 1525 2895 2939 3007 3024 3124 3131 3133 3147", "structure_Å": "Ir1 0.00 0.00 0.91; C2 3.28 -1.69 3.18; H3 3.73 -2.69 3.29; H4 3.58 -1.31 2.19; H5 3.74 -1.03 3.93; C6 1.78 -1.76 3.31; H7 1.33 -2.69 2.24; H8 1.37 -2.45 4.06; C9 0.98 -0.63 3.03; C10 -0.47 -0.57 3.02; H11 -1.13 -1.40 3.27; C12 -0.90 0.78 2.78; H13 -1.92 1.15 2.80; C14 0.27 1.54 2.47; H15 0.30 2.60 2.22; C16 1.41 0.66 2.53; H17 2.44 0.95 2.34; O18 0.84 -3.43 1.55; Ir(s) 1.15 -0.84 -1.33; Ir(s) -0.99 0.93 -1.34; Ir(s) 1.48 1.73 -0.69; Ir(s) -2.43 -0.90 0.01; Ir(s) -0.33 -2.60 0.07; Ir(s) 1.82 -4.37 0.06"}}, "doubts": ["Some of these results are doubtful; see the notes after them."], "notes_on_the_results": {"doubts": ["Ir(EtCp)* has a ring that lies on the slab, and holds its Ir by only one carbon, so it's well on the way to splitting.", "Ir(cyclo[C(CHCH3)CHCHCHCH])* has a ring that lies on the slab, and holds its Ir by only one carbon, so it's well on the way to splitting."]}, "run_times": ["a search for a fragment's poses with the learned potential PET-MAD (89 atoms): 876 s on 16 vCPUs (AMD EPYC).", "a search for a step's saddles with the learned potential PET-MAD (90 atoms): 2,092 s on 16 vCPUs (AMD EPYC).", "rev-vdW-DF2 search for a saddle and its ends in our DFT code, with the learned potential PET-MAD choosing the steps (90 atoms): 2,958 s on 16 vCPUs (Intel Xeon).", "rev-vdW-DF2 relaxation of a slab in our DFT code (72 atoms): 37 s on 16 vCPUs (AMD EPYC).", "rev-vdW-DF2 single point on a slab in our DFT code, with a search for lower electronic states, 3 runs (72 to 90 atoms): 43 to 546 s each on 16 vCPUs (AMD EPYC).", "r²SCAN+rVV10 single point on a slab in our DFT code, with a search for lower electronic states, 2 runs (72 to 90 atoms): 302 to 397 s each on 16 vCPUs (AMD EPYC, Intel Xeon).", "optB88-vdW single point on a slab in our DFT code, with a search for lower electronic states, 2 runs (72 to 90 atoms): 76 to 86 s each on 16 vCPUs (AMD EPYC).", "RPBE single point on a slab in our DFT code, with a search for lower electronic states, 2 runs (72 to 90 atoms): 53 to 73 s each on 16 vCPUs (AMD EPYC).", "searches for saddles and their ends with a learned potential, and not DFT (90 atoms): 52 s on one shared H100.", "rev-vdW-DF2 force constants of an adsorbate by finite differences in our DFT code, 3 runs (90 atoms): 781 to 1,514 s each on 16 vCPUs (AMD EPYC, Intel Xeon)."]}